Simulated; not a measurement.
{"formula": "ZnF2", "space_group": "P4_2/mnm", "property": "the electronic and static permittivities, Born charges and optical vibrations at Γ", "method": {"name": "the dielectric response, starting from the crystal as relaxed in LDA", "program": "our DFT code", "run_in": "LDA", "as_run": ["Our DFT code calculated the response to a field and the vibrations at Γ by perturbation theory in LDA, for the relaxed crystal."], "by_quantity": ["birefringence: LDA, of the electrons alone, at long wavelengths; in size", "refractive index: LDA, of the electrons alone, at long wavelengths"], "in_general": "Perturbation theory gives the electronic permittivity and, except in most magnets, the Born charges. Where it can't take the ground state's functional, another stands in. Harmonic vibrations give the ions' part. Against measurements, r²SCAN's electronic permittivity was typically 5% off (HSE06's 2%), at worst 31% high or 66% low, and the top frequency 3%. Across 120 crystals, r²SCAN's static permittivity was typically 4% off below 20, and 21% above. Our DFT code gives the electrons' response and force constants. A repeat uses VASP. Our own scripts take slopes where runs give only forces or Berry phases, impose symmetry and sum rules, find the modes, and apply Gonze and Lee's formulas."}, "notes": ["Our DFT code calculated the response to a field and the vibrations at Γ by perturbation theory in LDA, for the relaxed crystal."], "values": {"electronic_permittivity": 2.63, "static_permittivity": 7.7, "refractive_index": 1.621, "birefringence": 0.035, "lowest_optical_vibration_at_Γ_in_cm⁻¹": 48, "highest_vibration_at_Γ_without_the_longitudinal_shift_in_cm⁻¹": 534, "highest_vibration_at_Γ_with_the_longitudinal_shift_in_cm⁻¹": 534}, "structure": {"cell": {"a": 4.63, "c": 3.088}, "sites": [["Zn", "2a", 0, 0, 0], ["F", "4f", 0.3033, 0.3033, 0]], "relaxed_in": "LDA", "starting_structure": "a measured one from the Crystallography Open Database"}, "notes_on_the_results": {"notes": ["Electronic permittivity ε∞, with the ions held: 2.59 in the plane of a and b and 2.70 along c, with a mean of 2.63. Well below the gap and above the vibrations, the mean gives a refractive index of 1.621, and the birefringence is 0.035, with the higher index for a field along c.", "Born charges in e, as means over directions: Zn +2.29, F −1.14 (principal values −1.53, −1.21 and −0.70).", "Static permittivity, with the ions free and the cell held: 8.43 in the plane of a and b and 6.38 along c, with a mean of 7.75. Of the 5.12 that the ions add to the mean, 2.99 comes from the vibration at 161 cm⁻¹ (kinetic energy 75% F and 25% Zn), 1.23 from that at 313 cm⁻¹ (63% F and 37% Zn) and 0.86 from that at 407 cm⁻¹ (87% F and 13% Zn). The polar vibrations' mean frequency, weighted by what each adds and taken over inverse squares, is 195 cm⁻¹.", "Optical vibrations at Γ, without the longitudinal shift, in cm⁻¹: 48, 117, 161* (×2), 239, 251* (×2), 257 (×2), 313*, 356, 375, 407* (×2), 534. Those marked * are infrared-active. The lowest one's kinetic energy is 100% F, and the highest one's 100% F. With the field that a long polar wave brings, the polar vibrations reach 517 cm⁻¹ at most, so the highest frequency is still the 534 of one that isn't polar."]}, "run_times": {"this_calculation": ["Our DFT code, LDA DFPT Γ-point phonons, permittivity and Born charges with their ground state (6 atoms, 128 k-points): 19 s on 4 vCPUs (Intel Xeon)."]}}